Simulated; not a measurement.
{"conductor": "RuAl (CsCl type)", "boundary": "Σ9 (221)[1-10] symmetric tilt boundary", "disorientation_deg": 38.9, "guest": "Al in place of Ru", "series": ["The resistance that guests add to the Σ9 (221)[1-10] symmetric tilt boundary of RuAl (CsCl type)", "The resistance that Al adds to conductors' grain boundaries"], "method": "Landauer transmission at zero bias between two semi-infinite perfect crystals, from plane-wave PAW DFT in our DFT code, in r²SCAN, PBEsol and LAK (the meta-GGA of Lebeda, Aschebrock and Kümmel), all on one structure. The junction's potential comes from a slab of 97 atoms, with about 15 Å or more of each crystal, k-points that span 38 Å or more, a Gaussian smearing of 0.1 eV and no search for lower electronic states. Each crystal's potential comes from a bulk run of its own. The plane waves fade out smoothly around 450 eV in r²SCAN, 360 eV in PBEsol and 570 eV in LAK. The conductance per area, G, is averaged over the electrons' energies at 300 K, with the atoms at rest, and is summed over 733 inequivalent k-points in r²SCAN, which the program refined. With G₁ and G₂ the perfect crystals' ballistic conductances, the specific resistance is 1/G − (1/G₁ + 1/G₂)/2, a formula that takes the arriving electrons' directions to be randomised. 1 fΩ m² is 10⁻¹⁵ Ω m². Those sizes and methods are of the cell with 3.75 guests per nm². The clean boundary has the same cutoffs, in its own repeat.", "structure_found_by": "The clean boundary is flat, ordered and at 0 K. 1,009 trials on interatomic potentials, ranked by the learned potential PET-MAD, proposed its forms, at the crystal's own composition. r²SCAN relaxed the best in a periodic bicrystal, whose boundaries are about 12 Å apart, and this is the lowest that ended soundly, or the simplest that ties with it. It was then set between two perfect crystals at r²SCAN's lattice, which were held at the offset of that bicrystal's grains, and r²SCAN relaxed the 19 Å between them again, in a slab with about 7 Å or more of each. At 1.25 guests per nm², a learned potential proposed the guest's sites, r²SCAN relaxed 4 of them, and the lowest sound one was taken. Each denser cell starts from that site in a smaller repeat, with no new search, so it needn't be the lowest form at its coverage, and whether it would form wasn't calculated. Every cell was relaxed as a bicrystal with guests at one of its two boundaries, whose grains could part and slide, and then between perfect crystals as the clean one was. The guests are an ordered array, and not a random one. The dilute guest had no moment over 0.1 μB, so no cell has spin.", "tests": "On 15 ordered grain boundaries in 11 conductors, 25 Å of each crystal in the slab changed the resistance by at most 0.5%. Relaxing a region about 10 Å thicker around each of those boundaries changed its resistance by at most 2%. As a second code, SIESTA with TBtrans repeated 200 of our smaller ordered boundaries in PBEsol, on the same structures and by the same formula. Of those, 95 had a guest, and 183 were drawn at random. It gave no result on 2 more. Our DFT code's whole resistance differed from SIESTA's by a median 1.3%, and by at most 20%. In seven null tests, in which the guest was the host's own atom in a shaken supercell, the resistance came within 1.5% of the clean boundary's, and our margin for a real change is twice that. Without the refined run, what the guests add in the main method moved by a median 0.2% of the clean boundary's resistance, and by at most 3%, in 51 cells of 19 cases. A null test at copper's coherent twin was then 3.6% off, so without that run the margin is 7% at a boundary that reflects under a tenth.", "lab_check": "We found no usable measurement of what a known amount of an impurity adds to a boundary's resistance. On elemental metals' clean boundaries this method missed its lab check, as in earlier studies, since real polycrystals resisted up to several times as much.", "the_dilute_site": {"about": "In r²SCAN, PBEsol and RPBE, on r²SCAN's structures, scaled to each method's lattice, at a fixed length and at 0 K. A negative energy favours the boundary over the guest's lowest such site in the bulk. That form was also relaxed in a larger cell, of 432 sites, and these energies count from there. In 20 tests, twice the area moved such an energy by about 0.04 eV on average (3 to 6% of the mean size), and by 0.2 eV at most. The lab check above isn't of these energies.", "sort": "in place of Ru", "distance_from_the_boundary's_plane_A": 1.18}, "by_coverage": [{"guests_per_nm2": 1.25, "guests'_spacing_along_their_rows_and_between_those_A": [8.9, 8.9], "doubts": ["Some of these results are doubtful; see the notes after them."], "results": {"r²SCAN": {"specific_resistance_fOhm_m2": 1.11, "conductance_per_fOhm_m2": 0.5441, "perfect_crystal's_ballistic_conductance_per_fOhm_m2": 1.38, "percent_of_channels_reflected": 60.5, "program's_estimate_of_the_k_sum's_error_in_the_conductance_percent": 0.8}, "PBEsol": {"specific_resistance_fOhm_m2": 1.07, "conductance_per_fOhm_m2": 0.5583, "perfect_crystal's_ballistic_conductance_per_fOhm_m2": 1.38, "percent_of_channels_reflected": 59.5, "program's_estimate_of_the_k_sum's_error_in_the_conductance_percent": 0.9}, "LAK": {"specific_resistance_fOhm_m2": 1.18, "conductance_per_fOhm_m2": 0.5253, "perfect_crystal's_ballistic_conductance_per_fOhm_m2": 1.38, "percent_of_channels_reflected": 61.8, "program's_estimate_of_the_k_sum's_error_in_the_conductance_percent": 0.8}}, "clean_boundary's_specific_resistance_fOhm_m2": {"r²SCAN": 0.85, "PBEsol": 0.819, "LAK": 0.901}, "added_resistance_fOhm_m2": {"r²SCAN": 0.262, "PBEsol": 0.246, "LAK": 0.276}, "added_as_percent_of_the_clean": {"r²SCAN": 31, "PBEsol": 30, "LAK": 31}, "agreement": "All 3 methods with a value have it raise the resistance, by 30% to 31%.", "in_r²SCAN": {"guest's_neighbours_within_1.25_times_its_shortest_bonds_A": {"Ru": [2.45, 2.67, 2.72, 2.72], "Al": [2.53, 2.68, 2.74, 2.87, 2.87, 2.9, 2.9]}, "widening_over_the_clean_boundary_A": 0.06, "grains'_slide_from_the_start_A": 0.04, "largest_change_in_a_distance_under_3.5_A_from_the_start_A": 0.03, "guest's_Bader_charge_e": 1.48}, "notes_on_the_results": {"doubts": ["In r²SCAN and PBEsol and LAK this cell or the clean one lacks the second, refined self-consistent run, so their difference is less sure."]}}, {"guests_per_nm2": 3.75, "guests'_spacing_along_their_rows_and_between_those_A": [4.2, 6.3], "doubts": ["Some of these results are doubtful; see the notes after them."], "results": {"r²SCAN": {"specific_resistance_fOhm_m2": 1.85, "conductance_per_fOhm_m2": 0.3879, "perfect_crystal's_ballistic_conductance_per_fOhm_m2": 1.38, "percent_of_channels_reflected": 71.9, "program's_estimate_of_the_k_sum's_error_in_the_conductance_percent": 0.8}, "PBEsol": {"specific_resistance_fOhm_m2": 1.78, "conductance_per_fOhm_m2": 0.3998, "perfect_crystal's_ballistic_conductance_per_fOhm_m2": 1.38, "percent_of_channels_reflected": 71.0, "program's_estimate_of_the_k_sum's_error_in_the_conductance_percent": 0.8}, "LAK": {"specific_resistance_fOhm_m2": 1.95, "conductance_per_fOhm_m2": 0.3738, "perfect_crystal's_ballistic_conductance_per_fOhm_m2": 1.38, "percent_of_channels_reflected": 72.8, "program's_estimate_of_the_k_sum's_error_in_the_conductance_percent": 0.8}}, "clean_boundary's_specific_resistance_fOhm_m2": {"r²SCAN": 0.85, "PBEsol": 0.819, "LAK": 0.901}, "added_resistance_fOhm_m2": {"r²SCAN": 1.0, "PBEsol": 0.957, "LAK": 1.05}, "added_as_percent_of_the_clean": {"r²SCAN": 118, "PBEsol": 117, "LAK": 116}, "agreement": "All 3 methods with a value have it raise the resistance, by 116% to 118%.", "in_r²SCAN": {"guest's_neighbours_within_1.25_times_its_shortest_bonds_A": {"Ru": [2.46, 2.62, 2.78, 2.78], "Al": [2.56, 2.71, 2.76, 2.84, 2.84, 2.96, 2.96]}, "widening_over_the_clean_boundary_A": 0.15, "grains'_slide_from_the_start_A": 0.16, "largest_change_in_a_distance_under_3.5_A_from_the_start_A": 0.41, "guest's_Bader_charge_e": 1.4}, "notes_on_the_results": {"doubts": ["In r²SCAN and PBEsol and LAK this cell or the clean one lacks the second, refined self-consistent run, so their difference is less sure."]}}], "the_boundary": {"about": "In r²SCAN, for the clean boundary in the periodic bicrystal. A bond joins unlike atoms within 3.23 Å. An atom is disturbed if its neighbours lie, as a root mean square, over a tenth of the shortest bond from their places in either grain.", "lattice_constants_A": [2.983, 2.983, 2.983], "energy_J_m2": 1.582, "excess_volume_A3_per_A2": 0.28, "repeat's_area_A2": 26.7, "the_boundary's_plane_is": "a mirror", "disturbed_atoms_per_nm2": 41.2, "net_bonds_missing_per_nm2": 7.5, "shortest_distances_A": {"bicrystal": {"Al–Al": 2.75, "Al–Ru": 2.34, "Ru–Ru": 2.53}, "bulk": {"Al–Al": 2.98, "Al–Ru": 2.58, "Ru–Ru": 2.98}}}, "structure_at_3.75_guests_per_nm2": {"guest's_place_among_the_atoms_between_counted_from_0": 16, "repeat_in_the_plane_A": [[4.2186, 0.0, 0.0], [2.1093, 6.328, 0.0]], "lower_crystal": {"fills_the_heights_below_A": 2.877, "vectors_A": [[4.2186, 0.0, 0.0], [-2.1093, 6.328, 0.0], [0.0, -2.8124, 0.9943]], "atoms_A": [["Ru", 2.109, -0.011, 6.108], ["Al", 2.109, -0.714, 8.594]]}, "atoms_between_A": [["Ru", 4.219, 2.099, 3.121], ["Al", 2.109, 0.699, 3.619], ["Ru", 2.109, 5.614, 4.126], ["Al", 4.219, 4.198, 4.62], ["Ru", 2.109, 2.813, 5.111], ["Al", 4.219, 1.403, 5.612], ["Ru", 4.219, 6.304, 6.081], ["Al", 2.109, 4.888, 6.661], ["Ru", 4.218, 3.514, 7.121], ["Al", 2.109, 2.095, 7.545], ["Ru", 4.218, 0.66, 8.078], ["Al", 4.218, 5.627, 8.54], ["Ru", 2.109, 4.235, 9.367], ["Al", 4.218, 2.705, 9.483], ["Ru", 2.109, 1.436, 10.024], ["Al", 4.218, 0.147, 10.535], ["Al", 4.219, 4.662, 11.126], ["Ru", 4.218, 2.267, 12.196], ["Al", 2.109, 0.785, 12.282], ["Al", 2.109, 3.637, 12.927], ["Ru", 4.219, 5.0, 13.558], ["Al", 4.219, 0.176, 13.99], ["Ru", 2.109, 1.571, 14.499], ["Al", 4.219, 2.907, 14.982], ["Ru", 2.109, 4.375, 15.443], ["Al", 4.219, 5.797, 16.029], ["Ru", 4.219, 0.858, 16.484], ["Al", 2.11, 2.274, 16.983], ["Ru", 4.219, 3.667, 17.469], ["Al", 2.11, 5.071, 17.95], ["Ru", 2.11, 0.156, 18.486], ["Al", 4.219, 1.563, 18.958], ["Ru", 2.11, 2.969, 19.464], ["Al", 4.219, 4.368, 19.95], ["Ru", 2.11, 5.777, 20.453], ["Al", 2.11, 0.857, 20.959], ["Ru", 4.219, 2.263, 21.449]], "upper_crystal": {"fills_the_heights_above_A": 21.699, "vectors_A": [[-4.2186, 0.0, 0.0], [2.1093, -6.328, 0.0], [0.0, 2.8124, 0.9943]], "atoms_A": [["Ru", 2.11, 0.152, 18.467], ["Al", 2.11, 0.855, 20.953]]}}, "run_times": ["r²SCAN relaxation between two leads, in our DFT code (65 atoms): 10 s on one H200.", "r²SCAN relaxation of a bicrystal and its third vector, in our DFT code, 2 runs (144 atoms): 50 to 110 s each on 32 vCPUs (AMD EPYC 9755, Intel Xeon).", "r²SCAN relaxation between two leads, in our DFT code, 2 runs (65 to 195 atoms): 97 to 774 s each on 32 vCPUs (Intel Xeon).", "r²SCAN transmission in our DFT code, 2 runs (97 to 291 atoms): 67 to 328 s each on one H100.", "PBEsol transmission in our DFT code, 2 runs (97 to 291 atoms): 76 to 305 s each on one H100.", "LAK transmission in our DFT code, 2 runs (97 to 291 atoms): 79 to 401 s each on one H100.", "r²SCAN transmission in our DFT code (97 atoms): 387 s on 32 vCPUs (Intel Xeon).", "PBEsol transmission in our DFT code (97 atoms): 504 s on 32 vCPUs (AMD EPYC 9755).", "LAK transmission in our DFT code (97 atoms): 640 s on 32 vCPUs (AMD EPYC 9755).", "r²SCAN relaxation of a bicrystal and its third vector, in our DFT code, 2 runs (48 atoms): 22 to 66 s each on 16 vCPUs (Intel Xeon 6975P-C)."]}